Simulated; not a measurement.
{"material": "ScPd on Ga₂AsP(001)", "family": "metallic compounds on III–V and II–VI semiconductors", "design": {"semiconductor": "Ga2AsP", "face": "(001)", "contact": "ScPd"}, "name": "ScPd on Ga₂AsP(001)", "semiconductor": "Ga2AsP", "semiconductor_face": "(001)", "contact": "ScPd", "contact_structure": "relaxed from COD 1523179", "contact_space_group": "Pm-3m", "spin": "none, so any magnetic order is left out", "terminating_element": null, "segregated_element": null, "method": "Periodic cells of alternating semiconductor and contact, each with two interfaces and its own orientation of the contact, which takes the strain. The learned potential PET-MAD chose each cell's endings and arrangement. Our DFT code then relaxed all but the semiconductor's middle in r²SCAN (PAW, 480 eV). A barrier joins r²SCAN's Fermi level to the bulk's HSE06 band edges through the electrostatic potential in that middle, with spin–orbit coupling in the valence edge. It and the interface energy are means of the cell's two interfaces. The interface energy is against the bulk semiconductor and the strained contact, whose strain energy is the learned potential's, at the chemical potentials given, which are in the middle of any range that is left free, and against the pure element for any added atoms. That with no reservoir has each cell at the potentials that favour it least, of those that the two crystals allow with the difference between the two mixed elements held as given. A relaxation has settled once its forces are under 0.12 eV/Å and the next step promises under 0.03 eV, or once they are under 0.35 eV/Å and two steps have gained under 0.03 eV.", "check_against_measurements": {"summary": "This method failed its comparison with measurements on such contacts. Against 47 published barriers of cleanly laid contacts on III–V crystals, nearly all pure metals and two on an antimony-covered face, it was 0.30 eV off (root mean square), and 0.19 eV too low on average. The difference between two contacts on one crystal was 0.22 eV off, which is worse than the 0.17 eV of predicting none, though the difference between two semiconductors under one metal did beat that. These compounds, the ordered alloys and interface energies are unchecked. So these values are this method's, and aren't known to be a real contact's.", "properties": {}}, "notes": ["arsenic's chemical potential is against its layers as r²SCAN relaxed them, which lie much further apart than in grey arsenic", "every interface is clean and at 0 K; the search lets the outer 3 to 4 Å of each crystal mix, which for a reactive metal can take up most or all of the contact, as that may be only 11 Å thick", "the search is short and can miss the lowest arrangement, and the barriers have no image lowering or band bending", "the k-mesh is shifted to leave out the zone's centre, so states at a band's very edge aren't sampled; a negative barrier means that the Fermi level lies in the band, and its size is rough", "VASP supplied the band edges' small steps from the k-mesh to the true extrema, and the spin–orbit shift", "the two mixed elements' chemical potentials differ as the energies of formation of GaAs and GaP do, or as nearly as the contact allows", "Ga₂AsP is an ordered crystal, which stands for the alloy with equal parts"], "caution": "Some of these results are doubtful; see the notes after them.", "electron_barrier_eV": 0.83, "hole_barrier_eV": 0.98, "hse06_band_gap_eV": 1.81, "interface_energy_J_per_m2": -0.1, "interface_energy_with_no_reservoir_J_per_m2": 0.62, "values_are": "means over the cells", "cells_without_a_result": 0, "barrier_standard_error_eV": 0.14, "barrier_standard_error_is": "from these cells' scatter", "chemical_potentials_against_the_elements_eV": {"Ga": -0.44, "As": -0.44, "P": -0.59, "Sc": -0.93, "Pd": -0.93}, "cells": [{"contact_face": "(100)", "contact_strains_percent": [6.8, 6.8], "area_angstrom2": 61.8, "formula": "As20Ga36P22Pd20Sc26", "electron_barrier_eV": 0.86, "hole_barrier_eV": 0.95, "interface_energy_J_per_m2": -0.6, "rough_electron_barriers_at_the_semiconductors_upper_and_lower_faces_from_the_field_in_its_middle_eV": [0.59, 1.13], "k_mesh": [4, 4, 1], "largest_force_eV_per_angstrom": 0.053, "relaxation_settled": true, "thickest_mixed_layer_angstrom": 3.7, "contact_atoms": 46, "contact_atoms_over_3.6_angstrom_from_the_semiconductors": 23, "structure_from_the_learned_potential": {"lattice_angstrom": [[7.861, 0.0, 0.0], [0.0, 7.861, 0.0], [3.531, 3.458, 40.662]], "species": ["Sc", "Sc", "Sc", "Sc", "Sc", "Pd", "Pd", "Pd", "Pd", "Pd", "Sc", "Sc", "Sc", "Sc", "Sc", "P", "P", "P", "P", "P", "Ga", "Ga", "Ga", "Ga", "As", "As", "As", "As", "Ga", "Ga", "Ga", "Ga", "P", "P", "P", "P", "Ga", "Ga", "Ga", "Ga", "As", "As", "As", "As", "Ga", "Ga", "Ga", "Ga", "P", "P", "P", "P", "Ga", "Ga", "Ga", "Ga", "As", "As", "As", "As", "Ga", "Ga", "Ga", "Ga", "P", "P", "P", "P", "Ga", "Ga", "Ga", "Ga", "As", "As", "As", "As", "Ga", "Ga", "Ga", "Ga", "P", "P", "P", "P", "Ga", "Sc", "Ga", "Ga", "Ga", "Sc", "As", "As", "P", "As", "Sc", "Sc", "Sc", "Sc", "As", "Pd", "Pd", "Pd", "Pd", "Pd", "Sc", "Sc", "Sc", "Sc", "Sc", "Pd", "Pd", "Pd", "Pd", "Pd", "Sc", "Sc", "Sc", "Sc", "Sc", "Pd", "Pd", "Pd", "Pd", "Pd"], "cartesian_positions_angstrom": [[4.325, 3.107, -17.088], [7.462, 4.785, -17.147], [1.2, 1.625, -17.055], [2.756, 6.276, -17.138], [5.914, 0.024, -16.94], [5.022, 5.419, -15.673], [0.5, 7.127, -15.658], [3.476, 0.695, -15.653], [6.777, 2.518, -15.65], [1.931, 3.995, -15.558], [4.286, 3.105, -13.9], [7.486, 4.797, -13.915], [2.739, 6.266, -13.817], [1.18, 1.632, -13.796], [5.89, 7.883, -13.644], [5.105, 5.425, -13.187], [0.42, 7.132, -13.175], [3.499, 0.768, -13.166], [6.67, 2.478, -13.165], [1.961, 3.952, -12.75], [0.09, 3.616, -11.221], [3.867, 4.244, -11.225], [7.196, 7.687, -11.071], [4.588, 0.169, -11.07], [4.035, 2.163, -9.798], [7.753, 5.693, -9.8], [0.078, 1.753, -9.72], [3.853, 6.103, -9.719], [2.071, 1.946, -8.32], [1.86, 5.909, -8.322], [5.947, 2.009, -8.289], [5.841, 5.849, -8.286], [5.896, -0.001, -6.982], [5.895, 3.927, -6.924], [1.964, 7.858, -6.963], [1.965, 3.927, -6.988], [0.0, 0.0, -5.61], [7.861, 3.931, -5.61], [3.93, 7.862, -5.61], [3.93, 3.931, -5.61], [0.0, 1.965, -4.171], [0.0, 5.896, -4.171], [3.93, 1.965, -4.171], [3.93, 5.896, -4.171], [5.896, 1.965, -2.731], [5.896, 5.896, -2.731], [1.965, 1.965, -2.731], [1.965, 5.896, -2.731], [5.896, 0.0, -1.39], [5.896, 3.931, -1.39], [1.965, 7.862, -1.39], [1.965, 3.931, -1.39], [0.0, 0.0, -0.048], [7.861, 3.931, -0.048], [3.93, 7.862, -0.048], [3.93, 3.931, -0.048], [0.0, 1.965, 1.39], [0.0, 5.896, 1.39], [3.93, 1.965, 1.39], [3.93, 5.896, 1.39], [5.896, 1.965, 2.83], [5.896, 5.896, 2.83], [1.965, 1.965, 2.83], [1.965, 5.896, 2.83], [5.896, 0.0, 4.172], [5.896, 3.931, 4.172], [1.965, 7.862, 4.172], [1.965, 3.931, 4.172], [0.0, 0.0, 5.513], [7.861, 3.931, 5.513], [3.93, 7.862, 5.513], [3.93, 3.931, 5.513], [-0.062, 1.96, 6.976], [0.036, 5.9, 6.968], [3.93, 1.961, 6.987], [3.996, 5.9, 6.923], [2.045, 5.796, 8.328], [1.92, 1.881, 8.348], [5.936, 5.96, 8.398], [5.865, 2.008, 8.485], [2.152, 7.753, 9.718], [1.838, 3.842, 9.686], [5.75, 4.064, 9.873], [6.013, 0.06, 9.927], [0.218, 7.082, 10.876], [4.229, 6.247, 11.062], [7.808, 4.513, 11.056], [3.656, 3.31, 11.115], [3.291, 0.92, 11.702], [6.131, 1.004, 12.621], [2.711, 4.809, 12.956], [1.032, 0.507, 13.043], [5.675, 6.463, 13.222], [7.262, 3.373, 13.234], [0.236, 5.886, 13.722], [3.271, 7.182, 14.047], [4.975, 4.214, 14.235], [1.714, 2.775, 14.447], [4.531, 1.481, 14.834], [5.842, 7.12, 15.586], [0.829, 0.431, 15.649], [2.243, 5.512, 15.964], [7.264, 4.353, 15.966], [3.748, 3.116, 16.472], [6.386, 1.809, 16.928], [3.143, 0.391, 17.127], [4.797, 5.317, 17.367], [0.082, 6.515, 17.36], [1.393, 3.395, 17.597], [6.975, 4.219, 18.977], [3.91, 2.762, 19.142], [0.758, 0.969, 18.869], [5.576, 7.559, 18.779], [2.415, 5.835, 18.995], [4.721, 5.045, 20.498], [1.591, 3.432, 20.627], [6.301, 1.889, 20.311], [3.173, 0.332, 20.35], [7.871, 6.566, 20.464], [7.063, 4.233, 22.04], [3.961, 2.727, 22.078], [0.745, 1.03, 22.001], [5.542, 7.402, 21.97], [2.374, 5.856, 22.054]]}, "structure_relaxed_in_r2scan": {"lattice_angstrom": [[7.861, 0.0, 0.0], [0.0, 7.861, 0.0], [3.486, 3.364, 40.643]], "species": ["Sc", "Sc", "Sc", "Sc", "Sc", "Pd", "Pd", "Pd", "Pd", "Pd", "Sc", "Sc", "Sc", "Sc", "Sc", "P", "P", "P", "P", "P", "Ga", "Ga", "Ga", "Ga", "As", "As", "As", "As", "Ga", "Ga", "Ga", "Ga", "P", "P", "P", "P", "Ga", "Ga", "Ga", "Ga", "As", "As", "As", "As", "Ga", "Ga", "Ga", "Ga", "P", "P", "P", "P", "Ga", "Ga", "Ga", "Ga", "As", "As", "As", "As", "Ga", "Ga", "Ga", "Ga", "P", "P", "P", "P", "Ga", "Ga", "Ga", "Ga", "As", "As", "As", "As", "Ga", "Ga", "Ga", "Ga", "P", "P", "P", "P", "Ga", "Sc", "Ga", "Ga", "Ga", "Sc", "As", "As", "P", "As", "Sc", "Sc", "Sc", "Sc", "As", "Pd", "Pd", "Pd", "Pd", "Pd", "Sc", "Sc", "Sc", "Sc", "Sc", "Pd", "Pd", "Pd", "Pd", "Pd", "Sc", "Sc", "Sc", "Sc", "Sc", "Pd", "Pd", "Pd", "Pd", "Pd"], "cartesian_positions_angstrom": [[4.357, 3.254, -17.024], [7.508, 4.902, -17.166], [1.244, 1.761, -17.062], [2.755, 6.414, -17.122], [5.959, 0.216, -17.028], [5.118, 5.703, -15.933], [0.446, 7.283, -15.685], [3.576, 0.852, -15.669], [6.858, 2.548, -15.644], [1.795, 4.151, -15.579], [4.307, 3.317, -13.799], [7.516, 4.947, -13.933], [2.718, 6.404, -13.806], [1.214, 1.809, -13.81], [5.919, 8.102, -13.711], [5.124, 5.674, -13.547], [0.414, 7.294, -13.21], [3.527, 0.921, -13.188], [6.689, 2.646, -13.127], [1.988, 4.106, -12.726], [0.17, 3.657, -11.227], [4.123, 3.945, -11.219], [7.166, 7.725, -11.104], [4.553, 0.11, -11.095], [3.957, 2.006, -9.674], [7.759, 5.721, -9.827], [0.054, 1.777, -9.718], [3.896, 5.945, -9.812], [2.008, 1.878, -8.253], [1.921, 5.872, -8.381], [5.919, 1.971, -8.266], [5.833, 5.835, -8.308], [5.906, -0.031, -6.963], [5.895, 3.918, -6.922], [1.952, 7.79, -6.937], [1.959, 3.91, -6.984], [0.0, 0.0, -5.61], [7.861, 3.931, -5.61], [3.93, 7.862, -5.61], [3.93, 3.931, -5.61], [0.0, 1.965, -4.171], [0.0, 5.896, -4.171], [3.93, 1.965, -4.171], [3.93, 5.896, -4.171], [5.896, 1.965, -2.731], [5.896, 5.896, -2.731], [1.965, 1.965, -2.731], [1.965, 5.896, -2.731], [5.896, 0.0, -1.39], [5.896, 3.931, -1.39], [1.965, 7.862, -1.39], [1.965, 3.931, -1.39], [0.0, 0.0, -0.048], [7.861, 3.931, -0.048], [3.93, 7.862, -0.048], [3.93, 3.931, -0.048], [0.0, 1.965, 1.39], [0.0, 5.896, 1.39], [3.93, 1.965, 1.39], [3.93, 5.896, 1.39], [5.896, 1.965, 2.83], [5.896, 5.896, 2.83], [1.965, 1.965, 2.83], [1.965, 5.896, 2.83], [5.896, 0.0, 4.172], [5.896, 3.931, 4.172], [1.965, 7.862, 4.172], [1.965, 3.931, 4.172], [0.0, 0.0, 5.513], [7.861, 3.931, 5.513], [3.93, 7.862, 5.513], [3.93, 3.931, 5.513], [-0.059, 1.951, 6.957], [0.008, 5.904, 6.974], [3.929, 1.956, 6.987], [3.971, 5.906, 6.915], [2.03, 5.802, 8.336], [1.91, 1.835, 8.357], [5.894, 5.984, 8.413], [5.88, 2.009, 8.487], [2.185, 7.737, 9.746], [1.8, 3.825, 9.627], [5.713, 4.06, 9.835], [6.054, 0.081, 9.938], [0.249, 7.061, 10.93], [4.296, 6.303, 11.156], [7.79, 4.502, 10.995], [3.608, 3.335, 11.065], [3.319, 0.959, 11.785], [6.22, 0.989, 12.686], [2.831, 4.802, 12.922], [1.065, 0.451, 13.158], [5.764, 6.47, 13.294], [7.369, 3.362, 13.107], [0.306, 5.811, 13.846], [3.306, 7.15, 14.132], [5.105, 4.209, 14.263], [1.812, 2.818, 14.455], [4.574, 1.521, 14.824], [5.835, 7.169, 15.652], [0.833, 0.638, 15.816], [2.235, 5.581, 16.083], [7.181, 4.422, 16.134], [3.775, 3.144, 16.488], [6.376, 1.843, 17.051], [3.158, 0.402, 17.198], [4.781, 5.34, 17.405], [0.067, 6.564, 17.416], [1.404, 3.402, 17.56], [7.001, 4.203, 19.058], [3.896, 2.755, 19.164], [0.744, 0.998, 18.863], [5.537, 7.6, 18.799], [2.387, 5.785, 19.06], [4.705, 5.055, 20.498], [1.562, 3.419, 20.564], [6.271, 1.886, 20.364], [3.168, 0.31, 20.363], [7.87, 6.556, 20.503], [7.037, 4.28, 22.049], [3.943, 2.762, 22.06], [0.723, 1.049, 21.87], [5.596, 7.383, 21.954], [2.354, 5.877, 22.049]]}}, {"contact_face": "(111)", "contact_strains_percent": [1.3, -2.5], "area_angstrom2": 92.7, "formula": "As31Ga54P31Pd30Sc36", "electron_barrier_eV": 0.48, "hole_barrier_eV": 1.33, "interface_energy_J_per_m2": 0.04, "rough_electron_barriers_at_the_semiconductors_upper_and_lower_faces_from_the_field_in_its_middle_eV": [0.31, 0.65], "k_mesh": [4, 2, 1], "largest_force_eV_per_angstrom": 0.055, "relaxation_settled": true, "thickest_mixed_layer_angstrom": 2.3, "contact_atoms": 66, "contact_atoms_over_3.6_angstrom_from_the_semiconductors": 31, "structure_from_the_learned_potential": {"lattice_angstrom": [[0.0, 7.861, 0.0], [-11.791, -3.931, 0.0], [-1.466, 1.655, 39.553]], "species": ["Pd", "Pd", "Pd", "Pd", "Pd", "Sc", "Sc", "Sc", "Sc", "Sc", "Pd", "Pd", "Pd", "Pd", "As", "Pd", "Sc", "Sc", "Sc", "Sc", "P", "P", "P", "P", "P", "P", "Sc", "Ga", "Ga", "Ga", "Ga", "Ga", "Ga", "As", "As", "As", "As", "As", "As", "Ga", "Ga", "Ga", "Ga", "Ga", "Ga", "P", "P", "P", "P", "P", "P", "Ga", "Ga", "Ga", "Ga", "Ga", "Ga", "As", "As", "As", "As", "As", "As", "Ga", "Ga", "Ga", "Ga", "Ga", "Ga", "P", "P", "P", "P", "P", "P", "Ga", "Ga", "Ga", "Ga", "Ga", "Ga", "As", "As", "As", "As", "As", "As", "Ga", "Ga", "Ga", "Ga", "Ga", "Ga", "P", "P", "P", "P", "P", "P", "Ga", "Ga", "Ga", "Ga", "Ga", "Ga", "As", "As", "As", "As", "As", "As", "Ga", "Ga", "Ga", "Ga", "Ga", "Ga", "P", "P", "P", "P", "P", "P", "Ga", "Ga", "Ga", "Ga", "Ga", "Ga", "P", "As", "As", "As", "As", "Sc", "Sc", "As", "Sc", "Sc", "Sc", "Sc", "As", "Pd", "Pd", "Pd", "Pd", "Pd", "Sc", "Sc", "Sc", "Sc", "Sc", "Pd", "Pd", "Pd", "Pd", "Pd", "Sc", "Sc", "Sc", "Sc", "Sc", "Pd", "Pd", "Pd", "Pd", "Pd", "Sc", "Sc", "Sc", "Sc", "Sc", "Pd", "Pd", "Pd", "Pd", "Pd", "Sc", "Sc", "Sc", "Sc", "Sc"], "cartesian_positions_angstrom": [[-2.651, 6.17, -16.845], [-9.604, 2.179, -16.744], [-7.175, -1.788, -16.716], [-11.926, -1.835, -16.825], [-4.775, 2.11, -16.586], [-7.162, 3.493, -15.784], [-2.325, 3.599, -15.636], [-9.55, -0.489, -15.886], [-4.818, -0.497, -15.55], [-12.044, 3.474, -15.757], [-9.729, 4.727, -15.18], [-4.818, 4.62, -15.08], [-7.195, 0.738, -15.049], [-2.448, 0.959, -15.016], [-11.663, 0.979, -14.994], [-2.337, 5.969, -14.044], [-11.824, -1.68, -13.568], [-9.32, 2.135, -13.877], [-7.926, -1.82, -13.521], [-4.478, 2.226, -13.475], [-6.567, 3.865, -13.203], [-1.981, 3.958, -12.744], [-2.113, 0.147, -12.756], [-5.892, 0.018, -12.754], [-9.747, -0.039, -12.605], [-10.078, 4.241, -12.685], [-4.53, 5.583, -12.606], [-11.83, 0.09, -11.232], [-0.208, 0.082, -11.277], [-8.052, 3.976, -11.294], [-7.821, 0.053, -11.184], [-3.877, 0.088, -11.159], [-3.685, 3.617, -11.081], [-11.823, -1.91, -9.775], [-0.013, 5.978, -9.828], [-7.877, 2.033, -9.803], [-3.913, 5.808, -9.81], [-7.825, -1.957, -9.784], [-3.887, 1.85, -9.535], [-9.827, -1.944, -8.346], [-9.842, 1.99, -8.332], [-1.935, 5.883, -8.336], [-5.882, 5.865, -8.319], [-5.959, 1.974, -8.27], [-1.87, 1.943, -8.199], [-9.829, 0.016, -6.996], [-9.827, 3.95, -6.992], [-5.906, -0.019, -6.984], [-5.896, 3.93, -6.957], [-1.954, -0.046, -6.947], [-1.966, 3.944, -6.959], [-7.861, 0.0, -5.61], [-7.861, 3.931, -5.61], [-3.93, 0.0, -5.61], [-3.93, 3.931, -5.61], [0.0, 0.0, -5.61], [0.0, 3.931, -5.61], [-7.861, 1.965, -4.171], [-7.861, -1.965, -4.171], [-3.93, 1.965, -4.171], [-3.93, 5.896, -4.171], [-11.791, -1.965, -4.171], [-11.791, 1.965, -4.171], [-9.826, 1.965, -2.731], [-9.826, -1.965, -2.731], [-5.896, 1.965, -2.731], [-5.896, 5.896, -2.731], [-1.965, 1.965, -2.731], [-1.965, 5.896, -2.731], [-9.826, 0.0, -1.39], [-9.826, 3.931, -1.39], [-5.896, 0.0, -1.39], [-5.896, 3.931, -1.39], [-1.965, 0.0, -1.39], [-1.965, 3.931, -1.39], [-7.861, 0.0, -0.048], [-7.861, 3.931, -0.048], [-3.93, 0.0, -0.048], [-3.93, 3.931, -0.048], [0.0, 0.0, -0.048], [0.0, 3.931, -0.048], [-7.861, 1.965, 1.39], [-7.861, -1.965, 1.39], [-3.93, 1.965, 1.39], [-3.93, 5.896, 1.39], [-11.791, -1.965, 1.39], [-11.791, 1.965, 1.39], [-9.826, 1.965, 2.83], [-9.826, -1.965, 2.83], [-5.896, 1.965, 2.83], [-5.896, 5.896, 2.83], [-1.965, 1.965, 2.83], [-1.965, 5.896, 2.83], [-9.826, 0.0, 4.172], [-9.826, 3.931, 4.172], [-5.896, 0.0, 4.172], [-5.896, 3.931, 4.172], [-1.965, 0.0, 4.172], [-1.965, 3.931, 4.172], [-7.861, 0.0, 5.513], [-7.861, 3.931, 5.513], [-3.93, 0.0, 5.513], [-3.93, 3.931, 5.513], [0.0, 0.0, 5.513], [0.0, 3.931, 5.513], [-7.875, 1.963, 6.968], [-7.875, -1.964, 6.966], [-3.932, 1.959, 6.978], [-3.931, 5.901, 6.987], [-11.777, -1.967, 6.968], [-11.776, 1.966, 6.968], [-1.948, 1.99, 8.373], [-5.916, 1.991, 8.375], [-1.94, 5.856, 8.381], [-5.921, 5.859, 8.38], [-9.825, -1.956, 8.408], [-9.826, 1.975, 8.41], [-1.922, 3.916, 9.745], [-5.934, 3.92, 9.746], [-1.921, -0.005, 9.738], [-5.944, -0.004, 9.74], [-9.818, 0.011, 9.79], [-9.833, 3.944, 9.79], [-3.931, -0.13, 10.928], [-3.928, 3.967, 11.002], [-11.766, -3.893, 11.13], [-7.884, 0.032, 11.134], [-11.769, 0.026, 11.132], [-7.88, 3.962, 11.128], [-3.927, 5.692, 12.581], [-3.927, 2.161, 12.687], [-0.06, 5.842, 12.808], [-7.792, -2.025, 12.822], [-11.764, -1.877, 12.834], [-5.691, -0.034, 13.005], [-2.163, -0.045, 13.0], [-7.876, 2.062, 12.827], [-9.311, -0.001, 13.834], [-10.287, 3.909, 13.803], [-5.95, 3.89, 13.741], [-1.906, 3.899, 13.737], [-3.927, -0.282, 15.01], [-1.226, 1.336, 15.205], [-6.666, 1.337, 15.229], [-11.101, 1.369, 15.323], [-3.94, 5.006, 15.223], [-8.558, -2.572, 15.334], [-3.938, 2.332, 15.837], [-6.28, -1.296, 16.08], [-1.586, 6.559, 16.085], [-8.69, 2.599, 16.145], [-10.974, -1.335, 16.092], [-6.237, 3.868, 16.788], [-1.628, 3.869, 16.767], [-11.012, 3.9, 16.956], [-8.666, -0.038, 16.982], [-3.95, -0.08, 17.514], [-6.313, 1.288, 18.014], [-3.937, 5.062, 17.942], [-11.054, 1.254, 18.008], [-8.599, -2.678, 18.014], [-1.569, 1.294, 17.983], [-3.934, 2.547, 18.904], [-1.595, 6.508, 18.94], [-8.659, 2.536, 18.978], [-6.28, -1.393, 18.931], [-10.987, -1.379, 18.875], [-8.649, -0.066, 19.914], [-6.279, 3.84, 19.899], [-1.594, 3.856, 19.869], [-10.996, 3.86, 19.871], [-3.972, -0.071, 20.051], [-6.377, 1.25, 21.03], [-3.901, 5.132, 20.92], [-11.084, 1.28, 20.89], [-8.574, -2.692, 20.844], [-1.567, 1.216, 20.889], [-11.004, -1.418, 21.733], [-8.647, 2.548, 21.851], [-3.986, 2.583, 21.826], [-1.6, 6.471, 21.776], [-6.289, -1.447, 21.82]]}, "structure_relaxed_in_r2scan": {"lattice_angstrom": [[0.0, 7.861, 0.0], [-11.791, -3.931, 0.0], [-1.469, 1.636, 39.56]], "species": ["Pd", "Pd", "Pd", "Pd", "Pd", "Sc", "Sc", "Sc", "Sc", "Sc", "Pd", "Pd", "Pd", "Pd", "As", "Pd", "Sc", "Sc", "Sc", "Sc", "P", "P", "P", "P", "P", "P", "Sc", "Ga", "Ga", "Ga", "Ga", "Ga", "Ga", "As", "As", "As", "As", "As", "As", "Ga", "Ga", "Ga", "Ga", "Ga", "Ga", "P", "P", "P", "P", "P", "P", "Ga", "Ga", "Ga", "Ga", "Ga", "Ga", "As", "As", "As", "As", "As", "As", "Ga", "Ga", "Ga", "Ga", "Ga", "Ga", "P", "P", "P", "P", "P", "P", "Ga", "Ga", "Ga", "Ga", "Ga", "Ga", "As", "As", "As", "As", "As", "As", "Ga", "Ga", "Ga", "Ga", "Ga", "Ga", "P", "P", "P", "P", "P", "P", "Ga", "Ga", "Ga", "Ga", "Ga", "Ga", "As", "As", "As", "As", "As", "As", "Ga", "Ga", "Ga", "Ga", "Ga", "Ga", "P", "P", "P", "P", "P", "P", "Ga", "Ga", "Ga", "Ga", "Ga", "Ga", "P", "As", "As", "As", "As", "Sc", "Sc", "As", "Sc", "Sc", "Sc", "Sc", "As", "Pd", "Pd", "Pd", "Pd", "Pd", "Sc", "Sc", "Sc", "Sc", "Sc", "Pd", "Pd", "Pd", "Pd", "Pd", "Sc", "Sc", "Sc", "Sc", "Sc", "Pd", "Pd", "Pd", "Pd", "Pd", "Sc", "Sc", "Sc", "Sc", "Sc", "Pd", "Pd", "Pd", "Pd", "Pd", "Sc", "Sc", "Sc", "Sc", "Sc"], "cartesian_positions_angstrom": [[-2.726, 6.162, -16.806], [-9.657, 2.215, -16.788], [-7.17, -1.767, -16.68], [-11.98, -1.836, -16.696], [-4.767, 2.137, -16.54], [-7.201, 3.508, -15.783], [-2.342, 3.615, -15.578], [-9.55, -0.474, -15.9], [-4.83, -0.463, -15.529], [-12.092, 3.447, -15.821], [-9.805, 4.727, -15.141], [-4.834, 4.65, -15.083], [-7.179, 0.745, -15.027], [-2.445, 0.957, -14.985], [-11.682, 0.97, -14.97], [-2.344, 6.037, -14.005], [-11.839, -1.677, -13.623], [-9.395, 2.112, -13.908], [-7.928, -1.792, -13.586], [-4.535, 2.25, -13.507], [-6.599, 3.895, -13.202], [-1.981, 3.97, -12.718], [-2.1, 0.211, -12.72], [-5.871, 0.01, -12.707], [-9.734, -0.042, -12.574], [-10.064, 4.245, -12.651], [-4.54, 5.56, -12.631], [-11.828, 0.092, -11.245], [-0.203, 0.094, -11.271], [-8.068, 3.984, -11.295], [-7.797, 0.052, -11.174], [-3.875, 0.072, -11.155], [-3.784, 3.578, -11.091], [-11.823, -1.899, -9.76], [-0.009, 5.979, -9.819], [-7.863, 2.04, -9.792], [-3.909, 5.78, -9.802], [-7.834, -1.956, -9.768], [-3.892, 1.827, -9.514], [-9.833, -1.936, -8.343], [-9.839, 1.992, -8.339], [-1.937, 5.881, -8.342], [-5.876, 5.867, -8.332], [-5.952, 1.974, -8.259], [-1.874, 1.943, -8.197], [-9.828, 0.022, -6.974], [-9.826, 3.955, -6.975], [-5.906, -0.024, -6.963], [-5.896, 3.937, -6.939], [-1.95, -0.046, -6.929], [-1.964, 3.945, -6.941], [-7.861, 0.0, -5.61], [-7.861, 3.931, -5.61], [-3.93, 0.0, -5.61], [-3.93, 3.931, -5.61], [0.0, 0.0, -5.61], [0.0, 3.931, -5.61], [-7.861, 1.965, -4.171], [-7.861, -1.965, -4.171], [-3.93, 1.965, -4.171], [-3.93, 5.896, -4.171], [-11.791, -1.965, -4.171], [-11.791, 1.965, -4.171], [-9.826, 1.965, -2.731], [-9.826, -1.965, -2.731], [-5.896, 1.965, -2.731], [-5.896, 5.896, -2.731], [-1.965, 1.965, -2.731], [-1.965, 5.896, -2.731], [-9.826, 0.0, -1.39], [-9.826, 3.931, -1.39], [-5.896, 0.0, -1.39], [-5.896, 3.931, -1.39], [-1.965, 0.0, -1.39], [-1.965, 3.931, -1.39], [-7.861, 0.0, -0.048], [-7.861, 3.931, -0.048], [-3.93, 0.0, -0.048], [-3.93, 3.931, -0.048], [0.0, 0.0, -0.048], [0.0, 3.931, -0.048], [-7.861, 1.965, 1.39], [-7.861, -1.965, 1.39], [-3.93, 1.965, 1.39], [-3.93, 5.896, 1.39], [-11.791, -1.965, 1.39], [-11.791, 1.965, 1.39], [-9.826, 1.965, 2.83], [-9.826, -1.965, 2.83], [-5.896, 1.965, 2.83], [-5.896, 5.896, 2.83], [-1.965, 1.965, 2.83], [-1.965, 5.896, 2.83], [-9.826, 0.0, 4.172], [-9.826, 3.931, 4.172], [-5.896, 0.0, 4.172], [-5.896, 3.931, 4.172], [-1.965, 0.0, 4.172], [-1.965, 3.931, 4.172], [-7.861, 0.0, 5.513], [-7.861, 3.931, 5.513], [-3.93, 0.0, 5.513], [-3.93, 3.931, 5.513], [0.0, 0.0, 5.513], [0.0, 3.931, 5.513], [-7.887, 1.972, 6.947], [-7.876, -1.968, 6.954], [-3.93, 1.967, 6.958], [-3.929, 5.898, 6.971], [-11.769, -1.959, 6.947], [-11.78, 1.963, 6.954], [-1.939, 2.01, 8.368], [-5.923, 2.011, 8.362], [-1.942, 5.866, 8.394], [-5.919, 5.872, 8.387], [-9.825, -1.949, 8.418], [-9.832, 1.979, 8.418], [-1.946, 3.922, 9.756], [-5.912, 3.927, 9.746], [-1.895, 0.022, 9.681], [-5.972, 0.026, 9.675], [-9.831, 0.016, 9.778], [-9.827, 3.948, 9.775], [-3.936, 0.009, 10.85], [-3.932, 3.907, 11.074], [-11.766, -3.888, 11.136], [-7.889, 0.048, 11.133], [-11.78, -0.002, 11.153], [-7.867, 3.944, 11.133], [-3.93, 5.55, 12.73], [-3.93, 2.137, 12.782], [-0.116, 5.85, 12.761], [-7.754, -2.009, 12.753], [-11.78, -1.907, 12.814], [-5.538, -0.167, 12.986], [-2.307, -0.167, 12.974], [-7.866, 2.046, 12.788], [-9.169, -0.004, 13.992], [-10.391, 3.897, 13.937], [-5.922, 3.878, 13.796], [-1.943, 3.875, 13.794], [-3.91, -0.245, 15.081], [-1.251, 1.314, 15.172], [-6.647, 1.3, 15.179], [-11.097, 1.361, 15.242], [-3.934, 5.054, 15.263], [-8.526, -2.565, 15.264], [-3.94, 2.356, 15.895], [-6.277, -1.288, 16.129], [-1.565, 6.554, 16.107], [-8.629, 2.603, 16.142], [-11.025, -1.335, 16.078], [-6.211, 3.854, 16.732], [-1.637, 3.868, 16.742], [-11.002, 3.877, 16.866], [-8.671, -0.059, 16.916], [-3.963, -0.091, 17.57], [-6.318, 1.299, 18.045], [-3.942, 5.062, 17.996], [-11.036, 1.247, 17.977], [-8.615, -2.68, 17.989], [-1.558, 1.285, 17.986], [-3.929, 2.536, 18.932], [-1.583, 6.46, 18.94], [-8.661, 2.532, 18.976], [-6.277, -1.379, 18.956], [-10.995, -1.366, 18.883], [-8.67, -0.073, 19.917], [-6.293, 3.85, 19.921], [-1.608, 3.841, 19.894], [-10.986, 3.852, 19.863], [-3.963, -0.074, 20.096], [-6.402, 1.256, 21.012], [-3.928, 5.122, 21.009], [-11.073, 1.252, 20.862], [-8.601, -2.724, 20.828], [-1.532, 1.193, 20.836], [-11.018, -1.412, 21.765], [-8.652, 2.551, 21.871], [-4.017, 2.573, 21.853], [-1.605, 6.424, 21.777], [-6.333, -1.446, 21.825]]}}, {"contact_face": "(110)", "contact_strains_percent": [3.4, -2.5], "area_angstrom2": 92.7, "formula": "As30Ga55P31Pd34Sc38", "electron_barrier_eV": 0.84, "hole_barrier_eV": 0.97, "interface_energy_J_per_m2": -0.01, "rough_electron_barriers_at_the_semiconductors_upper_and_lower_faces_from_the_field_in_its_middle_eV": [1.05, 0.63], "k_mesh": [4, 2, 1], "largest_force_eV_per_angstrom": 0.042, "relaxation_settled": true, "thickest_mixed_layer_angstrom": 3.6, "contact_atoms": 72, "contact_atoms_over_3.6_angstrom_from_the_semiconductors": 35, "structure_from_the_learned_potential": {"lattice_angstrom": [[0.0, 7.861, 0.0], [-11.791, 0.0, 0.0], [3.889, 1.181, 40.668]], "species": ["Pd", "Pd", "Sc", "Pd", "Sc", "Sc", "Pd", "Sc", "Pd", "Pd", "Sc", "Sc", "P", "P", "Pd", "Pd", "Sc", "Pd", "Pd", "Sc", "Sc", "Pd", "Sc", "P", "Ga", "Sc", "Sc", "P", "P", "P", "Sc", "Ga", "Ga", "Ga", "Ga", "Ga", "Ga", "As", "As", "As", "As", "As", "As", "Ga", "Ga", "Ga", "Ga", "Ga", "Ga", "P", "P", "P", "P", "P", "P", "Ga", "Ga", "Ga", "Ga", "Ga", "Ga", "As", "As", "As", "As", "As", "As", "Ga", "Ga", "Ga", "Ga", "Ga", "Ga", "P", "P", "P", "P", "P", "P", "Ga", "Ga", "Ga", "Ga", "Ga", "Ga", "As", "As", "As", "As", "As", "As", "Ga", "Ga", "Ga", "Ga", "Ga", "Ga", "P", "P", "P", "P", "P", "P", "Ga", "Ga", "Ga", "Ga", "Ga", "Ga", "As", "As", "As", "As", "As", "As", "Ga", "Ga", "Ga", "Ga", "Ga", "Ga", "P", "P", "P", "P", "P", "P", "Ga", "Ga", "Ga", "Ga", "Ga", "Sc", "As", "P", "As", "As", "Sc", "As", "Ga", "Sc", "Sc", "Sc", "Sc", "Pd", "Sc", "Pd", "Pd", "As", "Pd", "As", "Pd", "Sc", "Pd", "Pd", "Sc", "Pd", "Sc", "Sc", "Pd", "Pd", "Sc", "Sc", "Pd", "Sc", "Pd", "Sc", "Pd", "Sc", "Pd", "Sc", "Pd", "Sc", "Pd", "Sc", "Pd", "Sc", "Pd", "Sc", "Pd", "Sc", "Pd", "Sc", "Pd", "Sc", "Pd", "Sc", "Pd"], "cartesian_positions_angstrom": [[-8.725, 1.829, -17.23], [-6.53, 4.579, -16.98], [-7.734, 7.137, -16.868], [-2.685, 1.839, -16.704], [-11.621, 2.108, -16.767], [-1.633, 7.127, -16.662], [-4.875, 7.11, -16.714], [-5.673, 1.954, -16.794], [-10.584, 7.235, -16.627], [-0.663, 4.635, -16.29], [-3.594, 4.633, -16.47], [-9.411, 4.456, -16.265], [-7.367, 3.044, -15.022], [-4.029, 2.576, -14.838], [-6.718, 0.517, -14.754], [-0.56, 0.636, -14.671], [-9.457, 1.365, -14.648], [-8.811, 6.528, -14.386], [-2.215, 5.862, -14.168], [-3.885, 7.932, -14.306], [-6.343, 5.553, -14.288], [-11.164, 3.377, -13.906], [-11.344, 6.023, -14.002], [-4.064, 4.447, -13.525], [-8.817, 4.181, -13.337], [-1.887, 2.78, -13.563], [-5.879, 2.545, -12.904], [-1.883, 7.924, -12.607], [-5.885, 7.707, -12.546], [-9.83, 7.828, -12.445], [-9.949, 2.364, -11.515], [-0.555, 4.036, -11.488], [-7.354, 4.13, -11.272], [-3.858, 7.836, -11.183], [-3.143, 3.978, -11.186], [-7.821, 7.788, -11.136], [-0.064, 7.811, -11.077], [-3.978, 2.022, -9.847], [-7.837, 2.051, -9.807], [-0.095, 2.043, -9.741], [-3.882, 5.85, -9.792], [-0.039, 5.786, -9.776], [-7.841, 5.877, -9.678], [-5.854, 5.883, -8.31], [-9.852, 5.84, -8.321], [-5.875, 1.99, -8.29], [-2.078, 1.978, -8.276], [-9.851, 1.96, -8.276], [-1.978, 5.912, -8.297], [-9.831, 7.827, -6.995], [-9.828, 3.913, -6.951], [-5.881, 7.863, -6.985], [-5.892, 3.938, -6.958], [-1.966, 7.868, -6.967], [-1.973, 3.944, -6.96], [-7.861, 7.862, -5.61], [-7.861, 3.931, -5.61], [-3.93, 7.862, -5.61], [-3.93, 3.931, -5.61], [0.0, 0.0, -5.61], [0.0, 3.931, -5.61], [-7.861, 1.965, -4.171], [-7.861, 5.896, -4.171], [-3.93, 1.965, -4.171], [-3.93, 5.896, -4.171], [-11.791, 1.965, -4.171], [-11.791, 5.896, -4.171], [-9.826, 1.965, -2.731], [-9.826, 5.896, -2.731], [-5.896, 1.965, -2.731], [-5.896, 5.896, -2.731], [-1.965, 1.965, -2.731], [-1.965, 5.896, -2.731], [-9.826, 7.862, -1.39], [-9.826, 3.931, -1.39], [-5.896, 7.862, -1.39], [-5.896, 3.931, -1.39], [-1.965, 7.862, -1.39], [-1.965, 3.931, -1.39], [-7.861, 7.862, -0.048], [-7.861, 3.931, -0.048], [-3.93, 7.862, -0.048], [-3.93, 3.931, -0.048], [0.0, 0.0, -0.048], [0.0, 3.931, -0.048], [-7.861, 1.965, 1.39], [-7.861, 5.896, 1.39], [-3.93, 1.965, 1.39], [-3.93, 5.896, 1.39], [-11.791, 1.965, 1.39], [-11.791, 5.896, 1.39], [-9.826, 1.965, 2.83], [-9.826, 5.896, 2.83], [-5.896, 1.965, 2.83], [-5.896, 5.896, 2.83], [-1.965, 1.965, 2.83], [-1.965, 5.896, 2.83], [-9.826, 7.862, 4.172], [-9.826, 3.931, 4.172], [-5.896, 7.862, 4.172], [-5.896, 3.931, 4.172], [-1.965, 7.862, 4.172], [-1.965, 3.931, 4.172], [-7.861, 7.862, 5.513], [-7.861, 3.931, 5.513], [-3.93, 7.862, 5.513], [-3.93, 3.931, 5.513], [0.0, 0.0, 5.513], [0.0, 3.931, 5.513], [-7.84, 1.994, 6.932], [-7.869, 5.891, 6.957], [-3.906, 1.951, 6.948], [-3.928, 5.893, 6.96], [-11.775, 1.962, 6.956], [-11.855, 5.89, 6.974], [-9.789, 2.123, 8.363], [-5.881, 5.842, 8.382], [-5.877, 2.022, 8.357], [-1.947, 1.92, 8.392], [-9.864, 5.893, 8.353], [-2.027, 5.793, 8.475], [-9.721, 0.087, 9.572], [-5.896, 7.872, 9.641], [-2.057, 3.784, 9.788], [-5.878, 3.91, 9.814], [-9.922, 4.023, 9.797], [-1.967, 7.823, 9.851], [-11.528, 0.294, 10.974], [-7.827, 7.812, 11.012], [-7.912, 4.003, 11.023], [-4.121, 7.944, 11.132], [-3.971, 3.426, 11.232], [-0.193, 4.359, 11.504], [-8.198, 1.938, 12.377], [-11.069, 6.515, 12.603], [-2.685, 5.13, 12.647], [-7.474, 5.926, 12.604], [-1.86, 7.637, 12.705], [-0.289, 2.086, 12.801], [-4.834, 1.586, 13.117], [-5.054, 6.511, 13.681], [-9.876, 0.656, 14.117], [-2.433, 3.02, 14.407], [-7.683, 3.599, 14.37], [-6.924, 0.714, 14.305], [-11.913, 5.662, 14.801], [-9.23, 5.865, 14.454], [-10.707, 3.224, 14.879], [-5.12, 4.148, 15.068], [-2.837, 5.684, 15.147], [-3.304, 0.474, 15.024], [-0.68, 0.802, 15.087], [-5.485, 1.741, 16.359], [-8.499, 1.833, 16.612], [-10.502, 7.162, 16.77], [-7.587, 6.998, 16.478], [-0.891, 4.392, 17.061], [-9.586, 4.533, 16.947], [-3.692, 4.379, 17.358], [-4.613, 6.946, 17.058], [-6.713, 4.387, 17.116], [-11.304, 1.9, 17.163], [-1.625, 7.114, 17.125], [-2.434, 1.901, 17.213], [-9.342, 0.354, 19.261], [-10.534, 3.1, 19.493], [-3.732, 0.5, 19.257], [-4.851, 3.002, 19.291], [-11.458, 5.741, 19.269], [-0.594, 0.526, 19.368], [-7.686, 3.026, 19.185], [-8.583, 5.612, 19.359], [-5.839, 5.883, 19.304], [-6.549, 0.58, 18.692], [-1.612, 3.099, 19.464], [-2.49, 5.802, 19.369], [-7.626, 6.852, 21.921], [-8.699, 1.752, 21.705], [-1.684, 7.087, 21.595], [-2.839, 1.801, 21.565], [-9.628, 4.45, 21.695], [-10.552, 7.058, 21.598], [-5.888, 1.62, 21.441], [-6.64, 4.34, 21.513], [-3.762, 4.444, 21.44], [-4.826, 6.899, 21.756], [-11.52, 1.76, 21.725], [-0.644, 4.524, 21.721]]}, "structure_relaxed_in_r2scan": {"lattice_angstrom": [[0.0, 7.861, 0.0], [-11.791, 0.0, 0.0], [3.867, 1.277, 40.65]], "species": ["Pd", "Pd", "Sc", "Pd", "Sc", "Sc", "Pd", "Sc", "Pd", "Pd", "Sc", "Sc", "P", "P", "Pd", "Pd", "Sc", "Pd", "Pd", "Sc", "Sc", "Pd", "Sc", "P", "Ga", "Sc", "Sc", "P", "P", "P", "Sc", "Ga", "Ga", "Ga", "Ga", "Ga", "Ga", "As", "As", "As", "As", "As", "As", "Ga", "Ga", "Ga", "Ga", "Ga", "Ga", "P", "P", "P", "P", "P", "P", "Ga", "Ga", "Ga", "Ga", "Ga", "Ga", "As", "As", "As", "As", "As", "As", "Ga", "Ga", "Ga", "Ga", "Ga", "Ga", "P", "P", "P", "P", "P", "P", "Ga", "Ga", "Ga", "Ga", "Ga", "Ga", "As", "As", "As", "As", "As", "As", "Ga", "Ga", "Ga", "Ga", "Ga", "Ga", "P", "P", "P", "P", "P", "P", "Ga", "Ga", "Ga", "Ga", "Ga", "Ga", "As", "As", "As", "As", "As", "As", "Ga", "Ga", "Ga", "Ga", "Ga", "Ga", "P", "P", "P", "P", "P", "P", "Ga", "Ga", "Ga", "Ga", "Ga", "Sc", "As", "P", "As", "As", "Sc", "As", "Ga", "Sc", "Sc", "Sc", "Sc", "Pd", "Sc", "Pd", "Pd", "As", "Pd", "As", "Pd", "Sc", "Pd", "Pd", "Sc", "Pd", "Sc", "Sc", "Pd", "Pd", "Sc", "Sc", "Pd", "Sc", "Pd", "Sc", "Pd", "Sc", "Pd", "Sc", "Pd", "Sc", "Pd", "Sc", "Pd", "Sc", "Pd", "Sc", "Pd", "Sc", "Pd", "Sc", "Pd", "Sc", "Pd", "Sc", "Pd"], "cartesian_positions_angstrom": [[-8.627, 1.766, -17.201], [-6.599, 4.398, -16.957], [-7.731, 7.038, -16.854], [-2.432, 1.762, -16.847], [-11.555, 2.045, -16.753], [-1.6, 7.045, -16.592], [-4.969, 6.951, -16.676], [-5.721, 1.816, -16.847], [-10.563, 7.22, -16.577], [-0.752, 4.542, -16.289], [-3.733, 4.486, -16.191], [-9.417, 4.405, -16.281], [-7.324, 3.075, -14.982], [-3.92, 2.068, -15.093], [-6.788, 0.567, -14.722], [-0.53, 0.594, -14.573], [-9.438, 1.372, -14.611], [-8.804, 6.525, -14.364], [-1.968, 5.917, -14.046], [-3.98, 7.576, -14.149], [-6.402, 5.59, -14.122], [-11.26, 3.302, -13.917], [-11.232, 5.968, -13.997], [-4.047, 4.819, -13.413], [-8.903, 4.152, -13.385], [-2.072, 2.902, -13.649], [-5.554, 2.66, -13.132], [-1.893, 8.076, -12.56], [-5.933, 7.893, -12.472], [-9.806, 7.82, -12.39], [-9.973, 2.361, -11.538], [-0.6, 4.054, -11.527], [-7.329, 4.034, -11.395], [-3.866, 7.888, -11.139], [-3.192, 4.105, -11.199], [-7.831, 7.796, -11.046], [-0.075, 7.84, -11.064], [-3.978, 2.098, -9.851], [-7.852, 2.065, -9.777], [-0.084, 2.082, -9.73], [-3.886, 5.915, -9.722], [-0.042, 5.796, -9.781], [-7.833, 5.787, -9.734], [-5.887, 5.885, -8.301], [-9.833, 5.849, -8.35], [-5.874, 1.999, -8.302], [-2.076, 2.008, -8.288], [-9.846, 1.979, -8.278], [-1.954, 5.94, -8.271], [-9.834, 7.835, -6.993], [-9.832, 3.933, -6.945], [-5.889, 7.872, -6.978], [-5.891, 3.938, -6.943], [-1.965, 7.901, -6.952], [-1.97, 3.96, -6.944], [-7.861, 7.862, -5.61], [-7.861, 3.931, -5.61], [-3.93, 7.862, -5.61], [-3.93, 3.931, -5.61], [0.0, 0.0, -5.61], [0.0, 3.931, -5.61], [-7.861, 1.965, -4.171], [-7.861, 5.896, -4.171], [-3.93, 1.965, -4.171], [-3.93, 5.896, -4.171], [-11.791, 1.965, -4.171], [-11.791, 5.896, -4.171], [-9.826, 1.965, -2.731], [-9.826, 5.896, -2.731], [-5.896, 1.965, -2.731], [-5.896, 5.896, -2.731], [-1.965, 1.965, -2.731], [-1.965, 5.896, -2.731], [-9.826, 7.862, -1.39], [-9.826, 3.931, -1.39], [-5.896, 7.862, -1.39], [-5.896, 3.931, -1.39], [-1.965, 7.862, -1.39], [-1.965, 3.931, -1.39], [-7.861, 7.862, -0.048], [-7.861, 3.931, -0.048], [-3.93, 7.862, -0.048], [-3.93, 3.931, -0.048], [0.0, 0.0, -0.048], [0.0, 3.931, -0.048], [-7.861, 1.965, 1.39], [-7.861, 5.896, 1.39], [-3.93, 1.965, 1.39], [-3.93, 5.896, 1.39], [-11.791, 1.965, 1.39], [-11.791, 5.896, 1.39], [-9.826, 1.965, 2.83], [-9.826, 5.896, 2.83], [-5.896, 1.965, 2.83], [-5.896, 5.896, 2.83], [-1.965, 1.965, 2.83], [-1.965, 5.896, 2.83], [-9.826, 7.862, 4.172], [-9.826, 3.931, 4.172], [-5.896, 7.862, 4.172], [-5.896, 3.931, 4.172], [-1.965, 7.862, 4.172], [-1.965, 3.931, 4.172], [-7.861, 7.862, 5.513], [-7.861, 3.931, 5.513], [-3.93, 7.862, 5.513], [-3.93, 3.931, 5.513], [0.0, 0.0, 5.513], [0.0, 3.931, 5.513], [-7.853, 1.991, 6.93], [-7.874, 5.891, 6.956], [-3.914, 1.952, 6.942], [-3.936, 5.894, 6.954], [-11.778, 1.962, 6.951], [-11.866, 5.89, 6.97], [-9.8, 2.131, 8.378], [-5.889, 5.842, 8.392], [-5.89, 2.01, 8.359], [-1.952, 1.903, 8.396], [-9.877, 5.889, 8.36], [-2.038, 5.796, 8.49], [-9.742, 0.086, 9.563], [-5.908, 7.869, 9.638], [-2.085, 3.775, 9.768], [-5.915, 3.904, 9.794], [-9.959, 4.029, 9.81], [-1.985, 7.823, 9.853], [-11.569, 0.264, 10.949], [-7.848, 7.798, 10.995], [-7.936, 3.984, 11.03], [-4.158, 7.903, 11.191], [-4.018, 3.405, 11.218], [-0.256, 4.352, 11.534], [-8.205, 1.917, 12.363], [-11.095, 6.504, 12.566], [-2.757, 5.139, 12.576], [-7.404, 5.909, 12.543], [-1.835, 7.596, 12.743], [-0.309, 2.073, 12.81], [-4.987, 1.645, 13.157], [-5.047, 6.5, 13.764], [-9.917, 0.704, 14.109], [-2.367, 3.085, 14.459], [-7.763, 3.557, 14.386], [-6.998, 0.64, 14.331], [-11.732, 5.72, 14.875], [-8.982, 6.056, 14.529], [-10.813, 3.21, 14.905], [-5.122, 4.044, 14.959], [-2.674, 5.748, 15.072], [-3.306, 0.512, 15.011], [-0.696, 0.8, 15.117], [-5.507, 1.713, 16.363], [-8.522, 1.834, 16.605], [-10.444, 7.191, 16.816], [-7.561, 7.001, 16.59], [-0.947, 4.34, 16.966], [-9.559, 4.496, 16.976], [-3.678, 4.437, 17.28], [-4.514, 6.999, 17.042], [-6.682, 4.373, 17.072], [-11.313, 1.909, 17.185], [-1.57, 7.112, 17.153], [-2.49, 1.879, 17.206], [-9.318, 0.405, 19.358], [-10.481, 3.092, 19.504], [-3.702, 0.426, 19.303], [-4.778, 2.951, 19.213], [-11.391, 5.738, 19.3], [-0.543, 0.503, 19.397], [-7.632, 3.03, 19.172], [-8.536, 5.659, 19.3], [-5.797, 5.837, 19.281], [-6.513, 0.567, 18.702], [-1.58, 3.096, 19.444], [-2.405, 5.775, 19.341], [-7.59, 6.908, 21.91], [-8.65, 1.768, 21.755], [-1.65, 7.04, 21.635], [-2.811, 1.751, 21.539], [-9.57, 4.496, 21.672], [-10.518, 7.056, 21.741], [-5.84, 1.646, 21.435], [-6.569, 4.362, 21.508], [-3.725, 4.44, 21.374], [-4.819, 6.888, 21.715], [-11.493, 1.754, 21.732], [-0.616, 4.517, 21.731]]}}, {"contact_face": "(110)", "contact_strains_percent": [3.4, -2.5], "area_angstrom2": 92.7, "formula": "As31Ga54P31Pd34Sc36", "electron_barrier_eV": 1.14, "hole_barrier_eV": 0.67, "interface_energy_J_per_m2": 0.16, "k_mesh": [6, 2, 1], "largest_force_eV_per_angstrom": 0.102, "relaxation_settled": true, "thickest_mixed_layer_angstrom": 2.5, "contact_atoms": 70, "contact_atoms_over_3.6_angstrom_from_the_semiconductors": 34, "structure_from_the_learned_potential": {"lattice_angstrom": [[3.93, 3.931, 0.0], [-11.791, 11.792, 0.0], [-0.042, 1.722, 40.564]], "species": ["Pd", "Sc", "Sc", "Pd", "Sc", "Pd", "Sc", "Pd", "Pd", "Sc", "Pd", "Sc", "P", "P", "Pd", "Pd", "Sc", "Pd", "Sc", "Pd", "Sc", "Sc", "Sc", "Sc", "Pd", "P", "P", "P", "P", "P", "Ga", "Ga", "Ga", "Ga", "Ga", "Ga", "As", "As", "As", "As", "As", "As", "Ga", "Ga", "Ga", "Ga", "Ga", "Ga", "P", "P", "P", "P", "P", "P", "Ga", "Ga", "Ga", "Ga", "Ga", "Ga", "As", "As", "As", "As", "As", "As", "Ga", "Ga", "Ga", "Ga", "Ga", "Ga", "P", "P", "P", "P", "P", "P", "Ga", "Ga", "Ga", "Ga", "Ga", "Ga", "As", "As", "As", "As", "As", "As", "Ga", "Ga", "Ga", "Ga", "Ga", "Ga", "P", "P", "P", "P", "P", "P", "Ga", "Ga", "Ga", "Ga", "Ga", "Ga", "As", "As", "As", "As", "As", "As", "Ga", "Ga", "Ga", "Ga", "Ga", "Ga", "P", "P", "P", "P", "P", "P", "Ga", "Ga", "Ga", "Ga", "Ga", "Ga", "Sc", "As", "As", "As", "As", "Pd", "Pd", "Sc", "Sc", "Sc", "As", "Sc", "Sc", "As", "Pd", "Pd", "Pd", "As", "Sc", "Sc", "Pd", "Pd", "Sc", "Sc", "Pd", "Pd", "Sc", "Sc", "Pd", "Pd", "Sc", "Pd", "Sc", "Pd", "Sc", "Pd", "Sc", "Pd", "Sc", "Pd", "Sc", "Pd", "Sc", "Pd", "Sc", "Pd", "Sc", "Pd", "Sc", "Pd", "Sc", "Pd", "Sc", "Pd"], "cartesian_positions_angstrom": [[-3.935, 8.856, -17.076], [-0.539, 0.764, -16.842], [-2.771, 6.217, -17.043], [-7.456, 9.629, -16.563], [-8.956, 12.275, -16.701], [-0.786, 8.076, -16.942], [0.216, 5.374, -16.787], [1.302, 2.808, -16.729], [-6.73, 13.991, -16.675], [-5.27, 11.368, -16.527], [-1.735, 3.421, -16.538], [-6.025, 6.928, -16.478], [-4.189, 5.658, -15.084], [-7.131, 12.198, -14.877], [-10.768, 12.388, -14.725], [1.932, 5.021, -14.689], [-3.603, 8.201, -14.401], [-7.442, 7.872, -14.208], [-9.068, 10.039, -14.258], [-1.872, 5.736, -14.248], [0.345, 7.252, -14.174], [-0.118, 3.087, -14.129], [-8.521, 13.673, -13.284], [-5.82, 10.688, -13.26], [-5.597, 5.935, -13.334], [-10.155, 11.623, -12.524], [-5.56, 8.212, -12.59], [-1.816, 7.587, -12.556], [1.891, 3.97, -12.54], [-1.862, 4.085, -12.443], [-7.862, 8.024, -11.526], [-7.801, 11.674, -11.346], [-3.721, 7.831, -11.112], [-3.841, 3.927, -11.104], [3.768, 3.992, -11.04], [0.034, 3.986, -11.064], [-3.86, 9.944, -9.899], [-7.947, 13.678, -9.8], [-7.857, 9.798, -9.807], [-3.936, 5.888, -9.69], [-0.027, 2.004, -9.65], [0.029, 5.924, -9.636], [-5.837, 9.839, -8.403], [-5.916, 13.722, -8.376], [-2.005, 9.876, -8.306], [-9.828, 13.704, -8.266], [-1.974, 5.907, -8.262], [-1.965, 1.965, -8.21], [-5.896, 11.778, -6.997], [-9.835, 11.735, -6.966], [-1.974, 7.891, -6.961], [-5.886, 7.902, -6.978], [1.971, 3.899, -6.94], [-1.963, 3.945, -6.924], [-7.861, 7.862, -5.61], [-7.861, 11.792, -5.61], [-3.93, 3.931, -5.61], [-3.93, 7.862, -5.61], [0.0, 0.0, -5.61], [0.0, 3.931, -5.61], [-7.861, 9.827, -4.171], [-7.861, 13.758, -4.171], [-3.93, 5.896, -4.171], [-3.93, 9.827, -4.171], [0.0, 1.965, -4.171], [0.0, 5.896, -4.171], [-5.896, 13.758, -2.731], [-9.826, 13.758, -2.731], [-1.965, 9.827, -2.731], [-5.896, 9.827, -2.731], [1.965, 5.896, -2.731], [-1.965, 5.896, -2.731], [-5.896, 11.792, -1.39], [-9.826, 11.792, -1.39], [-1.965, 7.862, -1.39], [-5.896, 7.862, -1.39], [1.965, 3.931, -1.39], [-1.965, 3.931, -1.39], [-7.861, 7.862, -0.048], [-7.861, 11.792, -0.048], [-3.93, 3.931, -0.048], [-3.93, 7.862, -0.048], [0.0, 0.0, -0.048], [0.0, 3.931, -0.048], [-7.861, 9.827, 1.39], [-7.861, 13.758, 1.39], [-3.93, 5.896, 1.39], [-3.93, 9.827, 1.39], [0.0, 1.965, 1.39], [0.0, 5.896, 1.39], [-5.896, 13.758, 2.83], [-9.826, 13.758, 2.83], [-1.965, 9.827, 2.83], [-5.896, 9.827, 2.83], [1.965, 5.896, 2.83], [-1.965, 5.896, 2.83], [-5.896, 11.792, 4.172], [-9.826, 11.792, 4.172], [-1.965, 7.862, 4.172], [-5.896, 7.862, 4.172], [1.965, 3.931, 4.172], [-1.965, 3.931, 4.172], [-7.861, 7.862, 5.513], [-7.861, 11.792, 5.513], [-3.93, 3.931, 5.513], [-3.93, 7.862, 5.513], [0.0, 0.0, 5.513], [0.0, 3.931, 5.513], [-7.914, 9.811, 6.943], [-7.923, 13.771, 6.962], [-3.899, 5.9, 6.946], [-3.953, 9.808, 6.949], [0.02, 1.974, 6.959], [0.093, 5.904, 6.958], [-5.945, 9.741, 8.349], [-9.896, 9.891, 8.368], [-1.959, 9.792, 8.342], [-1.888, 5.851, 8.34], [1.922, 2.037, 8.471], [-1.868, 2.044, 8.473], [-6.103, 11.757, 9.585], [-1.754, 7.828, 9.651], [-5.934, 7.769, 9.723], [-9.885, 11.814, 9.795], [1.934, 4.019, 9.837], [-1.842, 4.038, 9.837], [-4.22, 11.673, 10.83], [3.88, 3.858, 11.154], [-7.92, 11.707, 11.121], [0.074, 4.845, 11.21], [-3.349, 7.341, 11.236], [-3.836, 3.904, 11.171], [-5.862, 7.369, 12.276], [-4.115, 9.674, 12.457], [-7.822, 9.605, 12.447], [-7.85, 13.643, 12.642], [-0.051, 1.738, 12.956], [-3.732, 5.644, 13.072], [0.159, 4.076, 13.596], [-2.807, 3.02, 13.635], [-2.455, 8.304, 14.23], [-5.758, 13.064, 14.31], [2.267, 4.832, 14.744], [-6.085, 9.456, 14.471], [-9.635, 13.859, 14.61], [-1.492, 5.773, 14.401], [-11.005, 11.493, 14.736], [-3.811, 10.911, 14.795], [-8.033, 11.409, 14.712], [-5.052, 6.903, 14.808], [-3.396, 5.325, 16.358], [-0.082, 4.57, 16.47], [-7.435, 13.4, 16.796], [-7.673, 8.989, 16.828], [3.342, 4.155, 17.075], [-9.263, 11.303, 16.968], [-4.545, 8.53, 16.759], [-1.436, 7.276, 16.766], [-5.861, 11.132, 16.949], [-2.529, 10.277, 17.066], [-2.106, 2.628, 16.855], [1.395, 2.134, 17.304], [-5.559, 13.161, 19.363], [-7.514, 11.137, 19.279], [-6.214, 8.682, 19.147], [-4.316, 10.597, 19.218], [-8.764, 13.67, 19.34], [-10.74, 11.761, 19.437], [0.191, 6.946, 18.976], [-1.786, 5.023, 18.806], [-0.453, 2.598, 19.193], [1.523, 4.474, 19.2], [-3.05, 7.709, 19.006], [-4.746, 5.542, 19.003], [-5.882, 10.873, 21.625], [-7.739, 8.86, 21.516], [-2.445, 10.225, 21.27], [-4.587, 8.376, 21.433], [-9.092, 11.52, 21.724], [-7.092, 13.505, 21.727], [-0.13, 4.826, 21.507], [-2.153, 2.857, 21.358], [3.202, 4.228, 21.487], [1.19, 2.286, 21.507], [-3.197, 5.5, 21.365], [-1.252, 7.552, 21.324]]}, "structure_relaxed_in_r2scan": {"lattice_angstrom": [[3.93, 3.931, 0.0], [-11.791, 11.792, 0.0], [-0.017, 1.772, 40.542]], "species": ["Pd", "Sc", "Sc", "Pd", "Sc", "Pd", "Sc", "Pd", "Pd", "Sc", "Pd", "Sc", "P", "P", "Pd", "Pd", "Sc", "Pd", "Sc", "Pd", "Sc", "Sc", "Sc", "Sc", "Pd", "P", "P", "P", "P", "P", "Ga", "Ga", "Ga", "Ga", "Ga", "Ga", "As", "As", "As", "As", "As", "As", "Ga", "Ga", "Ga", "Ga", "Ga", "Ga", "P", "P", "P", "P", "P", "P", "Ga", "Ga", "Ga", "Ga", "Ga", "Ga", "As", "As", "As", "As", "As", "As", "Ga", "Ga", "Ga", "Ga", "Ga", "Ga", "P", "P", "P", "P", "P", "P", "Ga", "Ga", "Ga", "Ga", "Ga", "Ga", "As", "As", "As", "As", "As", "As", "Ga", "Ga", "Ga", "Ga", "Ga", "Ga", "P", "P", "P", "P", "P", "P", "Ga", "Ga", "Ga", "Ga", "Ga", "Ga", "As", "As", "As", "As", "As", "As", "Ga", "Ga", "Ga", "Ga", "Ga", "Ga", "P", "P", "P", "P", "P", "P", "Ga", "Ga", "Ga", "Ga", "Ga", "Ga", "Sc", "As", "As", "As", "As", "Pd", "Pd", "Sc", "Sc", "Sc", "As", "Sc", "Sc", "As", "Pd", "Pd", "Pd", "As", "Sc", "Sc", "Pd", "Pd", "Sc", "Sc", "Pd", "Pd", "Sc", "Sc", "Pd", "Pd", "Sc", "Pd", "Sc", "Pd", "Sc", "Pd", "Sc", "Pd", "Sc", "Pd", "Sc", "Pd", "Sc", "Pd", "Sc", "Pd", "Sc", "Pd", "Sc", "Pd", "Sc", "Pd", "Sc", "Pd"], "cartesian_positions_angstrom": [[-3.946, 8.893, -17.04], [-0.53, 0.732, -16.786], [-2.723, 6.228, -17.002], [-7.398, 9.66, -16.517], [-8.98, 12.264, -16.718], [-0.791, 8.124, -16.921], [0.249, 5.398, -16.808], [1.304, 2.809, -16.734], [-6.744, 14.004, -16.667], [-5.221, 11.393, -16.548], [-1.727, 3.425, -16.589], [-5.994, 6.966, -16.466], [-4.19, 5.705, -15.06], [-7.148, 12.155, -14.913], [-10.764, 12.461, -14.68], [1.949, 5.117, -14.633], [-3.633, 8.232, -14.373], [-7.479, 7.904, -14.198], [-9.103, 10.036, -14.282], [-1.918, 5.741, -14.146], [0.295, 7.284, -14.198], [-0.112, 3.165, -14.17], [-8.551, 13.629, -13.332], [-5.843, 10.685, -13.282], [-5.592, 5.976, -13.29], [-10.122, 11.582, -12.501], [-5.568, 8.23, -12.578], [-1.805, 7.622, -12.523], [1.886, 3.926, -12.531], [-1.873, 4.016, -12.447], [-7.855, 8.018, -11.528], [-7.767, 11.675, -11.33], [-3.721, 7.852, -11.113], [-3.834, 3.913, -11.091], [3.785, 3.959, -11.049], [0.026, 3.951, -11.068], [-3.868, 9.948, -9.869], [-7.925, 13.669, -9.784], [-7.86, 9.788, -9.79], [-3.929, 5.895, -9.698], [-0.022, 1.983, -9.656], [0.03, 5.901, -9.646], [-5.853, 9.837, -8.384], [-5.904, 13.718, -8.351], [-1.999, 9.873, -8.299], [-9.816, 13.708, -8.269], [-1.973, 5.906, -8.263], [-1.962, 1.959, -8.211], [-5.897, 11.774, -6.973], [-9.834, 11.743, -6.957], [-1.971, 7.889, -6.955], [-5.884, 7.898, -6.967], [1.968, 3.9, -6.934], [-1.963, 3.942, -6.922], [-7.861, 7.862, -5.61], [-7.861, 11.792, -5.61], [-3.93, 3.931, -5.61], [-3.93, 7.862, -5.61], [0.0, 0.0, -5.61], [0.0, 3.931, -5.61], [-7.861, 9.827, -4.171], [-7.861, 13.758, -4.171], [-3.93, 5.896, -4.171], [-3.93, 9.827, -4.171], [0.0, 1.965, -4.171], [0.0, 5.896, -4.171], [-5.896, 13.758, -2.731], [-9.826, 13.758, -2.731], [-1.965, 9.827, -2.731], [-5.896, 9.827, -2.731], [1.965, 5.896, -2.731], [-1.965, 5.896, -2.731], [-5.896, 11.792, -1.39], [-9.826, 11.792, -1.39], [-1.965, 7.862, -1.39], [-5.896, 7.862, -1.39], [1.965, 3.931, -1.39], [-1.965, 3.931, -1.39], [-7.861, 7.862, -0.048], [-7.861, 11.792, -0.048], [-3.93, 3.931, -0.048], [-3.93, 7.862, -0.048], [0.0, 0.0, -0.048], [0.0, 3.931, -0.048], [-7.861, 9.827, 1.39], [-7.861, 13.758, 1.39], [-3.93, 5.896, 1.39], [-3.93, 9.827, 1.39], [0.0, 1.965, 1.39], [0.0, 5.896, 1.39], [-5.896, 13.758, 2.83], [-9.826, 13.758, 2.83], [-1.965, 9.827, 2.83], [-5.896, 9.827, 2.83], [1.965, 5.896, 2.83], [-1.965, 5.896, 2.83], [-5.896, 11.792, 4.172], [-9.826, 11.792, 4.172], [-1.965, 7.862, 4.172], [-5.896, 7.862, 4.172], [1.965, 3.931, 4.172], [-1.965, 3.931, 4.172], [-7.861, 7.862, 5.513], [-7.861, 11.792, 5.513], [-3.93, 3.931, 5.513], [-3.93, 7.862, 5.513], [0.0, 0.0, 5.513], [0.0, 3.931, 5.513], [-7.91, 9.811, 6.942], [-7.925, 13.768, 6.958], [-3.907, 5.895, 6.938], [-3.943, 9.806, 6.948], [0.02, 1.971, 6.956], [0.078, 5.899, 6.952], [-5.938, 9.734, 8.348], [-9.896, 9.88, 8.366], [-1.955, 9.765, 8.353], [-1.906, 5.847, 8.342], [1.924, 2.02, 8.471], [-1.882, 2.022, 8.46], [-6.103, 11.748, 9.577], [-1.768, 7.806, 9.67], [-5.909, 7.757, 9.711], [-9.891, 11.8, 9.79], [1.935, 3.998, 9.825], [-1.849, 4.007, 9.808], [-4.209, 11.661, 10.808], [3.877, 3.857, 11.166], [-7.925, 11.693, 11.116], [0.06, 4.786, 11.176], [-3.445, 7.37, 11.194], [-3.825, 3.902, 11.187], [-5.898, 7.397, 12.308], [-4.107, 9.67, 12.452], [-7.833, 9.586, 12.425], [-7.834, 13.627, 12.621], [0.015, 1.688, 12.988], [-3.781, 5.611, 13.04], [0.02, 4.045, 13.577], [-2.817, 3.066, 13.819], [-2.452, 8.305, 14.252], [-5.749, 13.057, 14.341], [2.2, 4.731, 14.613], [-6.106, 9.48, 14.486], [-9.615, 13.807, 14.649], [-1.544, 5.767, 14.411], [-11.011, 11.472, 14.705], [-3.842, 10.923, 14.815], [-8.018, 11.413, 14.714], [-5.05, 6.922, 14.807], [-3.409, 5.365, 16.43], [-0.109, 4.591, 16.523], [-7.424, 13.417, 16.805], [-7.669, 9.003, 16.856], [3.352, 4.209, 17.0], [-9.248, 11.334, 16.996], [-4.555, 8.549, 16.764], [-1.323, 7.255, 16.725], [-5.857, 11.13, 16.973], [-2.554, 10.32, 17.068], [-2.119, 2.628, 16.812], [1.395, 2.196, 17.292], [-5.544, 13.188, 19.346], [-7.483, 11.158, 19.262], [-6.162, 8.673, 19.175], [-4.278, 10.599, 19.217], [-8.735, 13.718, 19.335], [-10.772, 11.817, 19.418], [0.233, 6.973, 18.991], [-1.773, 5.062, 18.791], [-0.438, 2.618, 19.199], [1.567, 4.492, 19.198], [-2.992, 7.741, 18.963], [-4.747, 5.585, 18.998], [-5.866, 10.929, 21.627], [-7.707, 8.889, 21.491], [-2.443, 10.223, 21.288], [-4.557, 8.381, 21.469], [-9.079, 11.548, 21.684], [-7.1, 13.542, 21.72], [-0.145, 4.85, 21.497], [-2.143, 2.876, 21.418], [3.19, 4.275, 21.501], [1.201, 2.297, 21.515], [-3.222, 5.567, 21.347], [-1.247, 7.56, 21.31]]}}], "notes_on_the_results": {"notes": ["in cells 1, 2, 3 and 4 the two interfaces together are rich in the semiconductor's anions, as the search could choose among a face's endings and add atoms; a real contact with fewer to draw on could have another barrier", "in all of its cells the two crystals have mixed, so the interface isn't abrupt: the barrier there is that of the mixed layer found, and not of the contact's own crystal and face, and the interface energy includes the heat of that reaction, as far as this thin cell and short search let it go", "the search could add or remove atoms at the chemical potentials given, as if from a reservoir, and the interface energy includes what that gained; had the two crystals been their only source, with pure elements left over or the alloy's proportions shifted, the same cells would give 0.62 J/m², or less if those elements reacted in turn", "along (001) this ordered alloy is a stack of pure planes, and the search tried only three of each face's four endings, so which parent compound's layer meets the contact, and a surplus of up to a plane, may come from that limit or from only a slight preference"]}, "run_times": ["structure search with the learned potential PET-MAD, 6 runs (124 to 188 atoms): 635 to 1,182 s each on 16 vCPUs (AMD EPYC).", "r²SCAN relaxation in our DFT code, 4 runs (124 to 188 atoms): 240 to 553 s each on 16 vCPUs (AMD EPYC, Intel Xeon).", "r²SCAN single point in our DFT code (124 atoms): 799 s on 16 vCPUs (AMD EPYC).", "r²SCAN single point in our DFT code, 3 runs (182 to 188 atoms): 130 to 159 s each on 60 vCPUs (AMD EPYC)."]}